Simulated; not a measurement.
{"reaction": "AlMe3(CO) → AlMe3 + CO", "what": "Loss of CO from carbonyltrimethylaluminium as a neutral molecule, in the gas", "ligands": {"Me": "methyl", "CO": "carbonyl"}, "about": "Each species is calculated as one uncharged molecule in vacuum, in its lowest form found, whatever its form in a real solid, liquid or vapour. Molecules are chosen to fill series, and some have never been made.", "series": ["Loss of CO from MMe3(CO) as a neutral molecule, in the gas", "Loss of L from AlMe3L as a neutral molecule, in the gas", "Loss of CO from Al(CO)Z3 as a neutral molecule, in the gas"], "method": {"program": "The DFT code, in Gaussian basis sets, with all electrons and scalar relativity (X2C).", "structures": "Shapes, conformers and spins were searched with the learned potential OrbMol-v2. The lowest few of each spin were then relaxed in PBE0-D3(BJ), which also gave the harmonic vibrations. That used x2c-TZVPPall on C and H, and the energies' basis on other atoms.", "energies": "Single points on those structures, each with a search for lower electronic states, in x2c-TZVPPall (quadruple zeta from K on) with added diffuse functions, and with no counterpoise correction. Open shells are unrestricted, and so is a singlet where that lowers it. Each species has the spin that is lowest in ωB97M-V, which is the main method. ωB97M(2) is a double hybrid.", "CCSD(T)": "On restricted Hartree–Fock orbitals, in x2c-TZVPPall, plus MP2's change on going to x2c-QZVPPall with added diffuse functions. Hf to Hg instead have cc-pwCVTZ-PP and cc-pwCVQZ-PP, with core potentials. The valence is correlated, with any shells just under it, and the rest is frozen. It isn't extrapolated to a complete basis.", "thermal_terms": "An ideal gas at 1 bar, of rigid rotors with PBE0-D3(BJ)'s unscaled harmonic vibrations. The entropy of modes under about 100 cm⁻¹ is damped by Grimme's formula. Only one conformer counts, so entropies and free energies of floppy molecules are rough. All the methods share these terms, and the spin–orbit shift.", "charges_and_bond_orders": "Intrinsic charges and spin populations come from the DFT code's own form of intrinsic atomic orbitals, and bond orders are Wiberg–Mayer indices in similar orbitals.", "spin_orbit_coupling": "Only degenerate radicals' first-order lowering is counted, from their PBE0 orbitals, or for a free atom from the DFT code's built-in PBE atom."}, "check_against_measurements": "On 25 measured binding enthalpies of neutral ligands (mostly CO on transition metals, and amines and ethers on group 13), ωB97M-V is off by a mean of 13 kJ/mol (12%), and misses the marks that were set beforehand. Its changes between like molecules are 52% off, and 23 of the 27 clear ones have the right sign. The other methods' mean errors are PBE0-D3(BJ) 14% (a miss), r²SCAN-D4 17% (a miss), ωB97M(2) 27% (a miss), CCSD(T) 9.9% on 18. CCSD(T)'s leaves out 2 cases with a free Cu atom or opposed spins, withheld by a rule made after this check showed that such values can be far off.", "check_of_the_search": "Of 139 random reactions that were searched again, with 2.5 times the effort and other random starts, 0 of 263 species and 2 of 32 saddles came out over 4 kJ/mol lower. The largest fall in a barrier was 41 kJ/mol (13%). The reaction enthalpies moved by a mean of 0.1 kJ/mol (0.04%). That leaves out 1 whose repeat hadn't ended.", "products_less_reactants": {"enthalpy_at_298_K_kJ_per_mol": {"ωB97M-V": 25.8, "PBE0-D3(BJ)": 36.0, "r²SCAN-D4": 39.7, "ωB97M(2)": 27.3, "CCSD(T)": 26.6}, "agreement": "The 5 values agree on its sign. They span 14 kJ/mol, or 54% of ωB97M-V's.", "its_parts_kJ_per_mol": {"ωB97M-V electronic energy": 31.1, "spin–orbit shift": 0.0, "PBE0-D3(BJ) zero-point energy": -7.3, "heating to 298 K": 2.0}, "PBE0-D3(BJ)_entropy_at_298_K_J_per_mol_K": 142, "ωB97M-V_Gibbs_energy_at_1_bar_kJ_per_mol": {"298 K": -16, "500 K": -45, "700 K": -73}, "D3(BJ)_dispersion's_part_of_PBE0's_value_kJ_per_mol": 7.1}, "the_broken_bond_in_PBE0-D3(BJ)": {"ligand": "CO", "distances_Å": {"Al–C": 2.212}, "bond_order": 0.47, "relaxed_force_constant_N_per_m": 42, "ligand's_intrinsic_charge_e": 0.21, "ligand's_Bader_charge_e": -0.06, "electronic_energy_to_part_the_unrelaxed_fragments_kJ_per_mol": 47, "their_relaxation_afterwards_kJ_per_mol": {"the rest": -7, "the ligand": 0}}, "ceilings_on_the_rate": {"method": "A rough ceiling, as no path was searched: the equilibrium constant, times the rate at which the two products would rejoin if every collision of hard spheres 5 Å across did so, and at most kT/h. A barrier to rejoining, a change of spin or the need to line up makes the real rate lower, perhaps by powers of ten. It's the forward rate alone, in the high-pressure limit, so a small molecule at a reactor's pressure can be far slower, and a surface far faster. The rates aren't checked against measurements, and an error of 10 kJ/mol changes one 8-fold at 300 °C. The methods share their entropies, whose error can be tenfold too, and isn't in the spread.", "200 °C": {"log10_of_the_rate_per_s": {"ωB97M-V": 13.0, "PBE0-D3(BJ)": 13.0, "r²SCAN-D4": 12.9, "ωB97M(2)": 13.0, "CCSD(T)": 13.0}, "spread_across_methods_in_powers_of_ten": 0.0, "at the cap that kT/h sets": ["ωB97M-V", "PBE0-D3(BJ)", "ωB97M(2)", "CCSD(T)"]}, "300 °C": "In every method it's at the cap that kT/h sets, 10^13.1 per s, so the energies don't limit it.", "400 °C": "In every method it's at the cap that kT/h sets, 10^13.1 per s, so the energies don't limit it."}, "species": [{"species": "AlMe3(CO)", "name": "carbonyltrimethylaluminium", "formula": "C4H9AlO", "spin": "singlet", "starts_relaxed": {"by the learned potential": 32, "by DFT, until clearly higher": 2}, "in_PBE0-D3(BJ)": {"bonds_to_the_centre": [{"ligand": "Me", "count": 3, "distances_Å": {"Al–C": 1.973}, "bond_order": 0.79, "relaxed_force_constant_N_per_m": 205, "ligand's_intrinsic_charge_e": -0.4}, {"ligand": "CO", "count": 1, "distances_Å": {"Al–C": 2.212}, "bond_order": 0.47, "relaxed_force_constant_N_per_m": 42, "ligand's_intrinsic_charge_e": 0.21}], "angles_degrees": {"C–Al–C": [97, 119]}, "centre's_charge_e": {"intrinsic": 0.98, "Bader": 2.33}, "dipole_moment_D": 1.69, "highest_filled_level_eV": -7.35, "orbital_gap_eV": 5.44, "zero_point_energy_kJ_per_mol": 297.9, "entropy_at_298_K_J_per_mol_K": 412, "strongest_harmonic_infrared_bands_[cm⁻¹,km/mol]": [[718, 149], [743, 232], [1212, 65], [2260, 245], [3116, 52]], "atoms_Å": "Al 0.000 0.000 0.000; C 1.202 -0.128 -1.559; H 1.740 -1.082 -1.516; H 0.670 -0.114 -2.514; H 1.961 0.658 -1.585; C -1.709 -0.986 -0.038; H -2.427 -0.632 0.707; H -1.517 -2.041 0.189; H -2.199 -0.961 -1.015; C 0.768 0.496 1.748; H 1.535 1.272 1.678; H 0.017 0.830 2.469; H 1.252 -0.383 2.186; C -0.843 1.987 -0.485; O -1.272 2.991 -0.731"}}, {"species": "AlMe3", "name": "trimethylaluminium (TMA)", "formula": "C3H9Al", "spin": "singlet", "starts_relaxed": {"by the learned potential": 16, "by DFT, until clearly higher": 1}, "in_PBE0-D3(BJ)": {"bonds_to_the_centre": [{"ligand": "Me", "count": 3, "distances_Å": {"Al–C": 1.957}, "bond_order": 0.82, "relaxed_force_constant_N_per_m": 226, "ligand's_intrinsic_charge_e": -0.39}], "angles_degrees": {"C–Al–C": [119, 120, 121]}, "centre's_charge_e": {"intrinsic": 1.19, "Bader": 2.3}, "dipole_moment_D": 0.01, "highest_filled_level_eV": -7.54, "orbital_gap_eV": 7.11, "zero_point_energy_kJ_per_mol": 277.2, "entropy_at_298_K_J_per_mol_K": 356, "strongest_harmonic_infrared_bands_[cm⁻¹,km/mol]": [[710, 88], [755, 318], [1215, 91], [3097, 34], [3124, 45]], "atoms_Å": "Al 0.000 0.000 0.000; C -1.890 -0.506 -0.038; H -2.042 -1.444 0.507; H -2.235 -0.693 -1.060; H -2.550 0.240 0.410; C 0.627 1.535 1.042; H -0.177 2.063 1.559; H 1.144 2.259 0.404; H 1.358 1.224 1.796; C 1.309 -1.064 -0.994; H 1.976 -1.596 -0.306; H 0.851 -1.812 -1.645; H 1.955 -0.432 -1.612"}}, {"species": "CO", "name": "carbon monoxide", "formula": "CO", "smiles": "[C-]#[O+]", "spin": "singlet"}], "run_times": ["search over shapes, conformers and spins, with the learned potential OrbMol-v2, 3 runs (2 to 15 atoms): 11 to 70 s each on 4 vCPUs (AMD EPYC, Intel Xeon).", "PBE0-D3(BJ) relaxations and vibrations, in the DFT code, 3 runs (2 to 15 atoms): 6 to 114 s each on 4 vCPUs (AMD EPYC).", "single points in four functionals, with PBE0's charges and bond orders, in the DFT code, 3 runs (2 to 15 atoms): 9 to 76 s each on 4 vCPUs (AMD EPYC).", "CCSD(T) in a triple-zeta basis, and MP2 in a quadruple-zeta one, in the DFT code, 2 runs (13 to 15 atoms): 12 to 48 s each on 16 vCPUs (AMD EPYC).", "CCSD(T) in a triple-zeta basis, and MP2 in a quadruple-zeta one, in the DFT code (2 atoms): 3 s on 4 vCPUs (AMD EPYC).", "PBE0-D3(BJ) single points of the two unrelaxed fragments, in the DFT code (13 atoms): 9 s on 4 vCPUs (AMD EPYC)."]}